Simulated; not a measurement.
{"material": "amorphous Cu₅₈Si₂₈P₁₄", "nominal_atomic_percent": {"Cu": 58.0, "P": 14.0, "Si": 28.0}, "how_its_cells_were_made": "The learned potential PET-MAD-S 1.6 cooled 6 melts of about 100 atoms (starting temperature 1100 to 1200 K) at 12 to 13 K/ps, with its pressure corrected to DFT's, to 45% of their starting temperature, and then to 300 K in a few ps. VASP, in r²SCAN at one k-point, without spin, then relaxed each glass's atoms and volume at 0 K. So fast a quench leaves more disorder than a real glass has, and the composition may really crystallise or unmix.", "cell": "Number 5 of 6. One cell's values scatter about the glass's.", "atoms_in_the_cell": {"Cu": 58, "P": 14, "Si": 28}, "structure": {"method": "A learned potential's quench, relaxed in r²SCAN by VASP.", "cubic_cell_side_angstrom": 11.136, "positions_angstrom": {"Cu": [[1.22, 6.48, 2.4], [3.57, 6.56, 3.51], [5.17, 8.62, 7.69], [4.15, 1.03, 0.8], [10.73, 7.52, 4.73], [8.14, 7.04, 2.67], [6.44, 1.71, 0.05], [9.51, 0.13, 3.35], [4.32, 1.42, 8.0], [8.25, 9.41, 10.73], [6.13, 10.24, 9.66], [9.97, 0.28, 10.58], [4.08, 6.06, 8.8], [4.56, 8.43, 10.49], [1.35, 7.23, 6.52], [7.05, 3.57, 7.88], [2.16, 5.09, 7.62], [9.12, 5.33, 1.01], [10.36, 0.18, 5.72], [9.15, 7.51, 9.42], [5.74, 0.38, 4.33], [1.23, 3.67, 5.71], [7.91, 3.13, 1.49], [6.51, 9.59, 5.7], [4.61, 4.03, 6.92], [6.45, 8.05, 1.05], [8.67, 8.93, 4.47], [11.13, 2.14, 0.63], [8.67, 1.48, 7.27], [8.52, 9.47, 2.02], [3.44, 0.4, 2.99], [2.77, 8.06, 1.38], [5.7, 3.08, 4.33], [1.76, 8.37, 4.14], [7.38, 4.23, 10.45], [0.36, 1.69, 7.32], [10.36, 9.58, 8.93], [1.39, 4.02, 2.9], [3.4, 4.22, 4.65], [0.9, 0.08, 3.49], [2.39, 2.86, 0.49], [8.54, 2.13, 9.86], [10.28, 5.44, 3.39], [0.41, 4.7, 0.62], [8.81, 9.74, 6.89], [7.58, 4.75, 3.67], [3.76, 2.88, 2.54], [7.8, 1.93, 3.63], [6.42, 7.22, 4.52], [10.54, 5.34, 6.07], [6.92, 5.48, 6.28], [6.28, 1.61, 6.42], [1.66, 9.87, 8.71], [5.77, 6.15, 10.52], [6.43, 10.57, 1.2], [2.88, 10.34, 10.76], [2.82, 10.52, 5.05], [3.89, 1.79, 5.58]], "P": [[10.85, 2.37, 9.47], [3.84, 9.04, 3.46], [9.92, 5.68, 8.24], [1.26, 10.75, 6.64], [3.98, 10.3, 8.75], [5.3, 4.2, 9.26], [2.54, 2.76, 7.39], [3.54, 7.12, 6.94], [10.13, 2.97, 5.9], [4.69, 5.96, 5.48], [10.13, 3.44, 2.25], [3.41, 6.46, 10.95], [0.65, 10.13, 10.86], [0.43, 8.43, 1.14]], "Si": [[2.12, 2.05, 4.08], [6.32, 9.27, 3.3], [6.79, 5.53, 1.36], [7.84, 3.34, 5.65], [1.49, 5.82, 9.95], [8.45, 0.67, 1.2], [1.35, 5.82, 4.64], [4.31, 9.81, 1.36], [6.79, 7.95, 9.44], [8.67, 6.47, 4.99], [5.11, 4.78, 2.79], [11.01, 9.0, 6.63], [7.6, 5.85, 8.56], [1.69, 0.61, 1.26], [9.44, 7.65, 0.68], [8.04, 0.19, 5.25], [6.55, 1.34, 8.84], [7.34, 7.82, 6.94], [0.31, 7.42, 8.66], [10.78, 9.28, 3.11], [4.23, 2.42, 10.11], [9.79, 4.34, 10.07], [1.74, 3.46, 9.48], [8.34, 10.88, 8.9], [4.61, 10.72, 6.49], [3.07, 5.09, 1.56], [5.83, 1.66, 2.31], [10.78, 2.06, 3.94]]}}, "density": {"method": "The volume that VASP's r²SCAN gave after the learned potential's quench.", "known_error": "Against 31 measured amorphous metals it was 3% high on average, and its root-mean-square error in a change was 9%.", "g_per_cm3": 5.9}, "resistivity": {"method": "Calculated by the Kubo–Greenwood formula, in r²SCAN without spin, by our plane-wave PAW DFT code, at 500 eV on a shifted 3×3×3 mesh. The formula's delta function is broadened to a half-width of 0.1 eV at 1/e of its height. The conductivity is averaged over the axes. The structure is VASP's relaxed one, with no thermal motion, so the temperature enters only by the Fermi function. Spin–orbit coupling, localisation beyond the cell, and a real sample's impurities, voids and surfaces are left out.", "known_error": "It narrowly missed our bar on 93 measured amorphous metals with under 40% of Mn, Fe and Co. It was about 10% low on average, and the root-mean-square error of the logarithm was 26% (32% among films), against 53% for one constant. By a split made afterwards, the 71 that are based on transition metals give 21% against 28%, with 83% of clearly different pairs in the right order, where our bar is 85%. All ten that measure over 300 µΩ cm came out at 0.4 to 0.7 of that. Only one of the 93 held nitrogen, and none was a boride or phosphide of an early transition metal.", "at_300_k_microohm_cm": 189.0, "at_other_broadenings_microohm_cm": {"0.05 eV": 220.0, "0.2 eV": 189.0, "0.4 eV": 170.0}, "notes_on_the_results": {"cautions": ["Among the checked alloys that were calculated at 100 to 200 µΩ cm, one constant did as well as this method (22%), so a small difference from another such alloy may not be real."]}}, "density_of_states": {"method": "Our sums over the same levels, in r²SCAN without spin, by our plane-wave PAW DFT code, each broadened by exp(−x²/s²) with s = 0.15 eV, and counting both spins.", "known_error": "It wasn't checked against measurements. A measured Sommerfeld coefficient is larger than the bare one, by the electrons' coupling to vibrations and spins.", "at_the_fermi_level_per_ev_and_atom": 0.26}, "run_times": ["r²SCAN ground state and Kubo–Greenwood sums in our DFT code (100 atoms): 186 s on 16 vCPUs (AMD EPYC)."]}